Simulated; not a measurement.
{"formula": "Sr3Mg9Ag2", "space_group": "Immm", "property": "optical response and colour of a metal", "method": {"name": "r²SCAN", "program": "dft", "known_error": "In our tests on 21 metals, its reflectance near 633 nm missed the measured one by 4 percentage points in the median, but by 19 to 28 in copper, TiN and AuAl₂, and in an earlier test by 38 in VN."}, "notes": ["The spectrum is that of independent particles, without local fields or spin–orbit coupling. The free electrons' damping isn't calculated, but taken as 0.1 eV. The transitions between bands are smeared by 0.1 eV, and their lifetimes, which would smooth peaks and dips, are left out.", "A reflectance is a flat surface's at normal incidence, and the colour is that of its mirror reflection in daylight. They and ε are means over polarisations. The film is free-standing and has that mean ε, and the sunlight is AM1.5G. The sphere is far smaller than the wavelength, and a value for a range is a mean over photon energy.", "The lowest plasmon is taken as the first energy at which ε₁ rises through zero with an ε₂ under 2, or under 5 if that zero is sharp. The strongest peak of energy loss can lie far higher. Over 8 eV ε₁ often grazes zero, so the plasmon can be many eV wide, and another zero could have counted. Its energy hasn't been tested against measurement."], "structure": {"cell": {"a": 4.995, "b": 11.067, "c": 14.039}, "sites": [["Sr", "2a", 0, 0, 0], ["Sr", "4i", 0, 0, 0.3141], ["Mg", "2d", 0.5, 0, 0.5], ["Mg", "8l", 0, 0.2789, 0.1132], ["Mg", "8l", 0, 0.3524, 0.3292], ["Ag", "4h", 0, 0.2123, 0.5]], "relaxed_in": "r²SCAN", "starting_structure": "a calculated one from the Alexandria database"}, "values": {"unscreened_plasma_energy_of_free_electrons_eV": 4.38, "least_unscreened_plasma_energy_over_polarisations_eV": 3.66, "polarisation_of_plasmon_and_onset": "along a", "lowest_plasmon_eV": 9.61, "interband_onset_eV": null, "reflectance_percent": {"450 nm": 66, "550 nm": 74, "633 nm": 77, "650 nm": 77}, "permittivity_at_633_nm": {"ε1": -13, "ε2": 8.2}, "interband_ε2": {"0.5 eV": 96, "0.75 eV": 70, "1 eV": 36, "1.25 eV": 19, "1.5 eV": 12, "2 eV": 7.7, "3 eV": 4.5, "5 eV": 2.1}, "plasmonic_quality_−ε1/ε2_at_633_nm": 1.6, "colour_CIELAB": {"L*": 89, "a*": 0, "b*": 6, "C*": 6}, "sunlight_absorbed_by_an_opaque_piece_percent": 22, "daylight_through_a_10_nm_film_percent": 43, "width_of_hyperbolic_range_eV": 0.0, "absorption_of_a_small_sphere_in_water_um2_per_um3": {"400 to 700 nm": 29, "700 to 1350 nm": 3.0}, "mean_interband_ε2_from_800_to_2500_nm": 42}, "ground_state": {"method": "r²SCAN", "program": "dft", "energy_above_hull_meV_per_atom": 92, "magnetic_order": "none"}, "notes_on_the_results": {"notes": ["The free electrons' plasma energy is 4.38 eV (4.7 along a, 3.7 along b and 4.7 along c). The plasmon is given for light polarised along a, where the crystal conducts best. With the transitions between bands, the lowest plasmon lies at 9.61 eV, where that polarisation's ε₁ rises through zero and ε₂, with the free electrons' part, is 0.32.", "For light polarised along a, the ε₂ of the transitions between bands is already over 1 at 0.3 eV, the lowest energy that is looked at, so no onset is given. A clear window, in which it stays under 1 just above the plasmon, is looked for only where the plasmon lies under 5 eV.", "At 633 nm, by axis, ε is −11 + 9.4i along a, −14 + 7.9i along b and −15 + 7.2i along c. Depending on the polarisation, it reflects 71% along a, 78% along b and 82% along c, a contrast of 11 points.", "Between 0.5 and 5 eV, a small sphere of it in water absorbs with its most prominent peak at 4.40 eV, where its cross-section for each volume is 176 μm² per μm³ and ε is −2.4 + 2.1i for the polarisation that absorbs most. The sphere's plasmon needs ε₁ near −3.5 and a small ε₂."]}, "run_times": {"this_property": ["r²SCAN single point with independent-particle optics (14 atoms, 160 k-points, 80-point k-mesh for the optics, 202 bands, k·p interpolation between the k-points): 1.8 min on 4 vCPUs (AMD EPYC)."]}}